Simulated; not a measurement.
{"property": "core-level binding energies and their shifts (XPS)", "surface": "bare monoclinic ZrO₂(-111)", "species": "H2O (water), after a reaction on the surface. It is split into OH (bonded to the surface's Zr) and H (bonded to the surface's O). Within the adsorbate 1 O–H bond opened.", "structure_from": "r²SCAN+rVV10 in our DFT code relaxed it, after a search with a learned potential. That search was for the whole adsorbate and met this product on the way, so other products may lie lower, and the barrier to it wasn't calculated. In that functional it lies at -1.52 eV from the clean slab and the free adsorbate.", "series": ["Core levels of the products of the adsorption of the hydrides of C, N, O and F on bare monoclinic ZrO₂(-111), changing the element", "Core levels of the products of the adsorption of the hydrides of group 16 on bare monoclinic ZrO₂(-111), changing the element", "Core levels of the products of the adsorption of water and the alcohols, ROH, on bare monoclinic ZrO₂(-111), changing the group R", "Core levels of the products of the adsorption of OHx on bare monoclinic ZrO₂(-111), changing the number of H", "Core levels of the products of the adsorption of oxidants on bare monoclinic ZrO₂(-111), changing the oxidant", "Core levels of the products of the adsorption of H2O on bare oxides, changing the oxide", "Core levels of the products of the adsorption of H2O on monoclinic ZrO₂(-111), changing how the surface is ended"], "slab": "The slab was cut from the bulk crystal, with 3 trilayers, of which the lowest is held. Its back is bare and relaxed. Here its cell has 73 O, 36 Zr and 2 H in all, on 1.33 nm², which makes 0.75 of the added species per nm².", "definition": "A binding energy is the energy that takes one electron out of that atom's core shell, with the other electrons relaxed and the nuclei held, as in the main line of an X-ray photoelectron spectrum (XPS). It counts from the clean face's vacuum level, with the substrate's own lines held where they are on the clean face, as spectra are aligned in practice. A measured spectrum counts from the sample's Fermi level, and so lies several eV lower, so it's the distances between the lines here, the substrate's included, that compare with one. A shift is this line less the other, so that a positive one is a higher binding energy. Its initial-state part is the change in the depth of the shell's Kohn–Sham level without a hole, and its final-state part is the rest, which is negative where the hole is better screened. Satellites, multiplets and vibrations are left out.", "method": "Plane-wave PAW DFT in VASP 6.6.1, in r²SCAN, HSE06 and PBEsol, all on that one structure, with a cutoff of 450 eV, real-space projectors, Gaussian smearing of 0.05 eV, the Γ point, and the Coulomb kernel cut off across the vacuum. The PAW files are O, Zr_sv and H. Each energy is the difference of two self-consistent total energies, with and without the hole (ΔSCF). The hole is spherical and has no spin, and the rest of the core is frozen. The runs have no spin. The electron leaves the slab. Our own classical correction turns the thin slab, with a hole in every cell, into a thick solid with one hole. It treats the hole as a charge in a layered dielectric (after Komsa and Pasquarello, Phys. Rev. Lett. 110, 095505, 2013), whose permittivity is the slab's own answer to a field in r²SCAN. With a hole the bands' fillings are held, with few or no empty bands, so VASP's warnings of too few bands and of their order are expected. The energy is minimised until a step gains under 3 meV, or for at most 16 steps (twice, if those still gain over 30), in PBEsol from the ground state's orbitals, and then in each other functional from the last one's. That aims at the state which grows out of the ground state, though where the hole pulls an empty level down, electrons can drift into it. Charges are Bader's, from critic2, and count the hole's own. They're only a rough guide to a shift, since a hole makes its atom's basin swell, and the border between two atoms of one element moves easily. So a species' gain of Bader electrons overstates what the hole draws from the slab, most of all where its atom is bonded to the surface. A bond here is a distance within about 0.4 Å of the sum of two covalent radii.", "scale": "The calculation gives only differences, so each functional is made to match one measured line of each element, which no shift depends on: O 1s at 539.9 eV in H2O gas (as given by Ozaki et al., 2016); Zr 3d5/2 at 178.8 eV from the Fermi level in zirconium (as given by the X-Ray Data Booklet), with HSE06 made to match r²SCAN on ZrCl4 gas instead. ", "known_errors": "Our lab check was on OH, water and small molecules on oxides, half of them on TiO₂. r²SCAN missed 14 measured shifts between two lines of one element in one sample by 0.30 eV on average, or 11% of their mean size (HSE06 by 0.31 eV and PBEsol by 0.29 eV), and by 1.1 at most, and had the right sign in 14 of the 14 of 0.2 eV or more. It missed 4 distances between lines of unlike elements by 0.34 eV on average, or 0.16% (HSE06 by 0.26 eV and PBEsol by 0.53 eV), and by 0.5 at most. That met our own marks. It had no case like this one, with such a species on this sort of substrate, so these values' errors may be larger. A transition metal's own line in a compound is less sure: r²SCAN missed 6 measured shifts of Ti, Cr, Fe and Co between gases by 0.45 eV on average, or 18% (HSE06 by 0.30 eV). The scale of Zr is set in a metallic crystal, and carries over to other materials less well. On such scales r²SCAN's binding energies of gases were off from measurements by -0.1 to +0.1 eV for Sn, -1.2 to -0.3 eV for Ti, -1.1 to -0.3 eV for Cr, +0.3 to +0.4 eV for Fe and +0.2 to +0.9 eV for Co (at most 0.3%), and no other element was tested. A distance between such a line and another element's has that error too, and shifts between like compounds should be surer. On the molecules by which we chose the PAW files, r²SCAN's shifts differed on average from those of all-electron PySCF, whose whole core relaxes, by 0.03 eV for O (2%; 8 molecules; 0.05 eV in the final-state part alone) and 0.05 eV for Zr (2%; 4 molecules; 0.05 eV in the final-state part alone). In tests on a few insulators and semiconductors, a line moved by 0.03 eV on average and 0.16 at most with the holes twice as far apart, at the same coverage (21 holes, in PBEsol); by 0.03 eV on average and 0.10 at most with a thicker slab (9 holes, in PBEsol); by 0.01 eV on average and 0.08 at most with a finer k-mesh (15 holes, in PBEsol); by 0.03 eV on average and 0.13 at most with a cutoff of 600 eV and exact projectors (9 holes, in r²SCAN). Between our thin slabs of one compound, the distance of the substrate's own lines from each other varies by up to about 0.4 eV (0.7 in SrTiO₃). No shift of a surface species from a free molecule was checked against measurements, and such a one also has the error of the face's vacuum level. The lines are for this coverage, and include the field of the species in the other cells. In three PBEsol tests outside metals, a quarter of the coverage moved a line by 0.14 to 0.37 eV, or 14 to 27% of the species' change to the vacuum level. A line also depends on its structure: bonds 0.02 Å shorter moved one molecule's Hf 4f by 0.22 eV.", "substrate": {"about": "Its own lines are of a hole on one atom near the clean slab's middle, which is only 4 Å under its outermost atoms, moved by their initial-state shifts to the mean of that element's atoms there.", "binding_energy_eV": {"Zr 3d5/2": {"r²SCAN": 186.73, "HSE06": 186.76, "PBEsol": 186.43}, "O 1s": {"r²SCAN": 535.15, "HSE06": 535.18, "PBEsol": 535.34}}, "standard_deviation_of_those_atoms'_levels_in_r²SCAN_eV": {"Zr": 0.09, "O": 0.29}, "electronic_permittivity_in_the_slab's_middle_in_r²SCAN": 4.9, "change_of_the_vacuum_level_from_the_clean_face's_in_r²SCAN_eV": -0.05}, "lines": [{"line": "O 1s", "atom": "O1", "which_is": "O in OH, bonded to H, and to Zr of the surface", "atoms_like_it_with_itself": 1, "bond_lengths_ang": {"H": [0.96], "surface Zr": [2.05]}, "hydrogen_bonds": ["accepted from O, 1.80 Å from the H"], "height_over_the_clean_face's_outermost_heavy_atom_ang": 0.7, "binding_energy_eV": {"r²SCAN": 535.87, "HSE06": 535.84, "PBEsol": 535.96}, "shifts": [{"from": "the substrate's own line", "eV": {"r²SCAN": 0.72, "HSE06": 0.66, "PBEsol": 0.63}, "initial-state_part_in_r²SCAN_eV": -0.5, "final-state_part_in_r²SCAN_eV": 1.22}, {"from": "free H2O's O bonded to 2 H", "eV": {"r²SCAN": -4.03, "HSE06": -4.06, "PBEsol": -3.94}, "initial-state_part_in_r²SCAN_eV": -0.68, "final-state_part_in_r²SCAN_eV": -3.35}], "in_r²SCAN": {"bader_charge_without_and_with_the_hole_e": [-1.27, -0.77], "species'_gain_of_bader_electrons_with_the_hole": 0.29, "correction_for_the_hole's_images_already_included_eV": 2.34}}, {"line": "Zr 3d5/2", "atom": "Zr2", "which_is": "surface Zr bonded to 6 O, and to O of the species", "atoms_like_it_with_itself": 1, "bond_lengths_ang": {"O": [2.11, 2.14, 2.16, 2.17, 2.21, 2.34], "species O": [2.05]}, "height_over_the_clean_face's_outermost_heavy_atom_ang": -1.2, "binding_energy_eV": {"r²SCAN": 186.57, "HSE06": 186.6, "PBEsol": 186.27}, "shifts": [{"from": "the substrate's own line", "eV": {"r²SCAN": -0.16, "HSE06": -0.17, "PBEsol": -0.16}, "initial-state_part_in_r²SCAN_eV": -0.33, "final-state_part_in_r²SCAN_eV": 0.17}], "in_r²SCAN": {"bader_charge_without_and_with_the_hole_e": [2.66, 2.71], "correction_for_the_hole's_images_already_included_eV": 2.13}}, {"line": "O 1s", "atom": "O3", "which_is": "surface O bonded to H and 2 Zr", "atoms_like_it_with_itself": 1, "bond_lengths_ang": {"H": [0.99], "Zr": [2.15, 2.2]}, "hydrogen_bonds": ["donated to O, 1.80 Å from the H"], "height_over_the_clean_face's_outermost_heavy_atom_ang": 0.1, "binding_energy_eV": {"r²SCAN": 536.11, "HSE06": 536.13, "PBEsol": 536.17}, "shifts": [{"from": "the substrate's own line", "eV": {"r²SCAN": 0.96, "HSE06": 0.95, "PBEsol": 0.83}, "initial-state_part_in_r²SCAN_eV": -0.01, "final-state_part_in_r²SCAN_eV": 0.97}], "in_r²SCAN": {"bader_charge_without_and_with_the_hole_e": [-1.35, -0.83], "correction_for_the_hole's_images_already_included_eV": 2.23}}], "agreement_of_the_functionals": {"shifts_whose_sign_they_agree_on": 4, "shifts_whose_sign_they_disagree_on": 0, "their_mean_span": "0.09 eV, or 6% of the shifts' mean size"}, "clean_face's_top_atoms'_binding_energies_in_r²SCAN_eV": ["O bonded to 2 Zr, 0.0 Å deep: 534.21", "Zr bonded to 6 O, 1.4 Å deep: 186.75", "O bonded to 3 Zr, 0.4 Å deep: 534.88", "Zr bonded to 7 O, 1.4 Å deep: 186.50", "O bonded to 4 Zr, 2.1 Å deep: 535.05", "O bonded to 3 Zr, 0.9 Å deep: 534.73", "O bonded to 3 Zr, 2.5 Å deep: 534.99"], "structure": {"about": "In Å, with z along the outward normal. The atoms with lines are numbered, and the rest of the species and the slab's nearest atoms follow.", "cell_ang": [[11.97, 0.0, 0.0], [-4.981, 11.115, 0.0], [0.0, 0.0, 21.0]], "atoms": ["O1 0.00 0.00 0.00", "Zr2 0.31 0.56 -1.95", "O3 -1.29 -2.36 -0.62", "H 0.77 -0.03 0.58", "H -0.78 -1.61 -0.22", "O -1.72 0.00 -2.01", "O 0.75 -1.41 -2.64", "Zr -2.98 -1.58 -1.69", "O 1.51 2.15 -2.79", "O -0.85 2.39 -1.81", "Zr -0.19 -3.38 -2.23", "O 2.39 0.16 -1.34", "O -0.05 0.52 -4.26", "O -2.00 -2.55 -3.16", "O -1.44 -4.96 -1.73", "O -4.12 -3.49 -1.23", "O 1.60 -3.42 -1.16", "Zr -2.84 1.82 -1.91", "Zr 1.09 -1.29 -4.75", "Zr 0.40 4.05 -2.13", "Zr 2.83 -1.85 -1.87", "Zr 3.43 2.09 -1.63", "Zr 1.25 2.13 -4.97"]}, "run_times": ["the ground state of a slab in VASP, in PBEsol and then r²SCAN and then HSE06, with its answer to a field (111 atoms): 1,747 s on 16 vCPUs (AMD EPYC).", "a core hole of a slab in VASP, in PBEsol and then r²SCAN and then HSE06, 3 runs (111 atoms): 1,201 to 1,851 s each on 16 vCPUs (AMD EPYC, Intel Xeon)."]}